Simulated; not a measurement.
{"formula": "BaBiO2(NO3)", "space_group": "Cm", "property": "refractive index and optical absorption", "method": {"name": "r²SCAN by independent particles, moved to HSE06's gap, without excitons, local fields, phonons or spin–orbit coupling", "program": "dft", "known_error": "In our tests on 54 crystals with direct gaps over 1.2 eV, it missed the refractive index measured below the gap by 3% on average, while Abbe numbers were about a quarter too high, and absorption near the edge was often only half the measured."}, "notes": ["If p, d or f levels of Bi form a band edge, spin–orbit coupling mixes them, which can brighten a weak or forbidden transition, though not one that parity forbids, and can shrink the spread between polarisations.", "The onsets share the error of HSE06's gap. In our tests on 150 semiconductors to which it gave 1 to 4 eV, HSE06 missed the measured gap by 0.3 eV on average, and was up to about 1 eV too narrow in ionic ones.", "Coordinates of k are in the reciprocal axes of the conventional cell."], "values": {"refractive_index_at_long_wavelengths": 1.87, "electronic_permittivity": 3.49, "refractive_index_at_589_nm": 1.92, "refractive_index_at_589_nm_by_polarisation": {"nearly perpendicular to the ab plane": 1.9, "along b": 1.91, "at 8° from a": 1.94}, "birefringence_at_long_wavelengths": 0.028, "birefringence_at_589_nm": 0.036, "abbe_number": 24, "onset_of_direct_absorption_at_1_per_μm_eV": 3.52, "onset_above_band_gap_eV": 0.16, "onset_of_direct_absorption_at_10_per_μm_eV": 5.21, "direct_absorption_at_589_nm_per_μm": 0, "efficiency_of_an_ideal_solar_cell_0.5_μm_thick_by_direct_absorption_percent": 1.0}, "structure": {"cell": {"a": 5.741, "b": 15.434, "c": 6.007, "beta": 90.62}, "sites": [["Ba", "4b", 0, 0.1521, 0], ["Bi", "4b", -0.0065, 0.3138, 0.4985], ["N", "2a", 0.4594, 0, 0.0297], ["N", "2a", 0.9763, 0, 0.5332], ["O", "2a", 0.0717, 0, 0.7238], ["O", "2a", 0.2788, 0, 0.1454], ["O", "4b", 0.0472, 0.4293, 0.972], ["O", "4b", 0.2421, 0.2496, 0.7216], ["O", "4b", 0.2443, 0.2515, 0.2758], ["O", "4b", 0.4291, 0.4295, 0.4418]], "relaxed_in": "r²SCAN", "starting_structure": "a calculated one from the Alexandria database"}, "ground_state": {"method": "r²SCAN", "program": "dft", "energy_above_hull_meV_per_atom": 0, "magnetic_order": "none"}, "notes_on_the_results": {"notes": ["Every transition is moved up by 0.92 eV, which makes the least direct gap 3.52 eV, as in HSE06. The band gap in HSE06 is 3.37 eV, and without phonons nothing is absorbed between the two.", "The transition across r²SCAN's least direct gap, at the zone-boundary point k = (0, 0, 0.5), is weak: its Kane energy 2|p|²/m is 0.12 eV, as a mean over polarisations. The first transition at that point whose mean Kane energy is 1 eV or more lies 1.44 eV higher.", "Some polarisation reaches 1 per μm at 3.52 eV, and at 3.67 eV all of them do, a spread of 0.14 eV. The first polarisation lies along b and the last at 32° from c, 90° apart.", "Up to 11 eV, the mean ε₂, smoothed, has peaks of 0.62 at 3.9 eV, 8.2 at 6.6 eV and 3.5 at 9.5 eV.", "The remaining notes are on the crystal's structure and ground state.", "Without spin–orbit coupling, a wide gap in r²SCAN of an oxide of Bi is typically within about 10% of the measured edge of absorption."]}, "run_times": {"this_property": ["HSE06 single point with band energies (16 atoms, 36 k-points, bands at 4 k-points): 44 s on 16 vCPUs (AMD EPYC).", "r²SCAN single point with independent-particle optics, 2 runs (16 atoms, 75 k-points): 38 s (1 k-point for the optics, 38 empty bands) and 7.6 min (65 empty bands) on 4 vCPUs (AMD EPYC).", "Together these used 45 vCPU-minutes."]}}